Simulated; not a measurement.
{"series": "C on B in cubic BN", "what_changes": "the dopant's concentration, and with it the shape of its ordered array", "about": "These values are gathered from the members' own records, and the series may have further members that aren't given here. A pair of members is compared in the methods that have both. The methods disagree on it if two put it in opposite orders, each by more than any stated margin, and it's otherwise too close to tell if one is within that margin. Signs are counted likewise. A percentage is null where the mean size is within the margin. Agreement between methods doesn't show that they're right.", "quantities": [{"quantity": "free electrons for each dopant, with holes negative", "methods_and_checks": ["Plane-wave PAW calculations in VASP 6.6.1 (our patched build) of ordered supercells with the undoped lattice, on r²SCAN's structures (with rVV10 in a layered host), with no spin–orbit coupling. Our own script unfolds their bands onto the host's."], "members": [{"member": "1.56% of the B sites (1.3×10²¹ cm⁻³)", "note": "It lowers its site's symmetry to the point group 3m. In HSE06, r²SCAN, TASK and LAK it has a moment. In HSE06, r²SCAN, TASK and LAK other states lie between the host's edges, so the cell's own gap is narrower.", "HSE06": 0.0, "r²SCAN": 0.0, "TASK": 0.0, "LAK": 0.0}, {"member": "3.12% of the B sites (2.7×10²¹ cm⁻³)", "note": "It lowers its site's symmetry to the point group 3m. In HSE06, r²SCAN, TASK and LAK it has a moment. In HSE06, TASK and LAK a band edge isn't well defined. In r²SCAN other states lie between the host's edges, so the cell's own gap is narrower.", "HSE06": 0.0, "r²SCAN": 0.0, "TASK": 0.0, "LAK": 0.0}, {"member": "6.25% of the B sites (5.3×10²¹ cm⁻³)", "note": "It lowers its site's symmetry to the point group 3m. In HSE06, r²SCAN, TASK and LAK it has a moment. In HSE06, r²SCAN, TASK and LAK a band edge isn't well defined.", "HSE06": 0.0, "r²SCAN": 0.0, "TASK": 0.0, "LAK": 0.0}], "agreement": {"margin": 0.15, "all methods": {"on_each_member's_sign": {"agree": 0, "disagree": 0, "too_close_to_tell": 3}, "on_each_pair's_order": {"agree": 0, "disagree": 0, "too_close_to_tell": 3}}, "r²SCAN against HSE06": {"on_each_member's_sign": {"agree": 0, "disagree": 0, "too_close_to_tell": 3}, "on_each_pair's_order": {"agree": 0, "disagree": 0, "too_close_to_tell": 3}, "mean_difference": 0.0, "mean_absolute_difference_as_percent_of_the_mean_size": null, "mean_absolute_difference_in_changes_between_members_as_percent_of_their_mean_size": null}, "TASK against HSE06": {"on_each_member's_sign": {"agree": 0, "disagree": 0, "too_close_to_tell": 3}, "on_each_pair's_order": {"agree": 0, "disagree": 0, "too_close_to_tell": 3}, "mean_difference": 0.0, "mean_absolute_difference_as_percent_of_the_mean_size": null, "mean_absolute_difference_in_changes_between_members_as_percent_of_their_mean_size": null}, "LAK against HSE06": {"on_each_member's_sign": {"agree": 0, "disagree": 0, "too_close_to_tell": 3}, "on_each_pair's_order": {"agree": 0, "disagree": 0, "too_close_to_tell": 3}, "mean_difference": 0.0, "mean_absolute_difference_as_percent_of_the_mean_size": null, "mean_absolute_difference_in_changes_between_members_as_percent_of_their_mean_size": null}}}, {"quantity": "the gap between the cell's own filled and empty bands, at the undoped lattice, in eV", "methods_and_checks": ["Plane-wave PAW calculations in VASP 6.6.1 (our patched build) of ordered supercells with the undoped lattice, on r²SCAN's structures (with rVV10 in a layered host), with no spin–orbit coupling. Our own script unfolds their bands onto the host's. It's over the k-points that were run, and counts the dopant's own bands. It's negative where they overlap, and isn't given where the carriers are clearly free or a band is partly filled."], "members": [{"member": "1.56% of the B sites (1.3×10²¹ cm⁻³)", "note": "It lowers its site's symmetry to the point group 3m. In HSE06, r²SCAN, TASK and LAK it has a moment. In HSE06, r²SCAN, TASK and LAK other states lie between the host's edges, so the cell's own gap is narrower.", "HSE06": 1.778, "r²SCAN": 1.197, "TASK": 1.401, "LAK": 1.547}, {"member": "3.12% of the B sites (2.7×10²¹ cm⁻³)", "note": "It lowers its site's symmetry to the point group 3m. In HSE06, r²SCAN, TASK and LAK it has a moment. In HSE06, TASK and LAK a band edge isn't well defined. In r²SCAN other states lie between the host's edges, so the cell's own gap is narrower.", "HSE06": 1.628, "r²SCAN": 1.001, "TASK": 1.186, "LAK": 1.338}, {"member": "6.25% of the B sites (5.3×10²¹ cm⁻³)", "note": "It lowers its site's symmetry to the point group 3m. In HSE06, r²SCAN, TASK and LAK it has a moment. In HSE06, r²SCAN, TASK and LAK a band edge isn't well defined.", "HSE06": 1.377, "r²SCAN": 0.681, "TASK": 0.823, "LAK": 1.005}], "agreement": {"margin": 0.01, "all methods": {"on_each_member's_sign": {"agree": 3, "disagree": 0}, "on_each_pair's_order": {"agree": 3, "disagree": 0}}, "r²SCAN against HSE06": {"on_each_member's_sign": {"agree": 3, "disagree": 0}, "on_each_pair's_order": {"agree": 3, "disagree": 0}, "mean_difference": -0.635, "mean_absolute_difference_as_percent_of_the_mean_size": 39.8, "mean_absolute_difference_in_changes_between_members_as_percent_of_their_mean_size": 28.7}, "TASK against HSE06": {"on_each_member's_sign": {"agree": 3, "disagree": 0}, "on_each_pair's_order": {"agree": 3, "disagree": 0}, "mean_difference": -0.458, "mean_absolute_difference_as_percent_of_the_mean_size": 28.7, "mean_absolute_difference_in_changes_between_members_as_percent_of_their_mean_size": 44.1}, "LAK against HSE06": {"on_each_member's_sign": {"agree": 3, "disagree": 0}, "on_each_pair's_order": {"agree": 3, "disagree": 0}, "mean_difference": -0.298, "mean_absolute_difference_as_percent_of_the_mean_size": 18.7, "mean_absolute_difference_in_changes_between_members_as_percent_of_their_mean_size": 35.2}}}, {"quantity": "the change in the gap between the host's band edges, at the undoped lattice, in eV", "methods_and_checks": ["Plane-wave PAW calculations in VASP 6.6.1 (our patched build) of ordered supercells with the undoped lattice, on r²SCAN's structures (with rVV10 in a layered host), with no spin–orbit coupling. Our own script unfolds their bands onto the host's. None of these functionals has the carriers' dynamical screening, which narrows a real doped crystal's gap, and only the hybrid has part of their exchange. The gap's narrowing by carriers missed our check: for Si in β-Ga₂O₃ and Zn in GaAs, HSE06 gave only about 12% of that inferred from measurements, and the meta-GGAs about 5%. For 11 isovalent dopants in tetrahedral hosts and In₂O₃, HSE06's change of gap, with the lattice free, always had the measured sign, and a median error of 0.02 eV, or 18% (15 to 34% in the meta-GGAs). It missed our check on the differences between one host's dopants. The array's shape matters. For 147 dopants in two shapes of cell, scaled to one concentration, r²SCAN's change of gap differed by a median of 0.012 eV (28% of it), and for one in ten by over 0.04 eV, or more than its own size. The edges are the host's own, at Γ and at X, and each is the mean of any states that the dopant splits, at one k-point of the cell. Its own states, a split-off one or another valley may lie further into the gap."], "members": [{"member": "1.56% of the B sites (1.3×10²¹ cm⁻³)", "note": "It lowers its site's symmetry to the point group 3m. In HSE06, r²SCAN, TASK and LAK it has a moment. In HSE06, r²SCAN, TASK and LAK other states lie between the host's edges, so the cell's own gap is narrower.", "HSE06": -0.05, "r²SCAN": -0.047, "TASK": -0.055, "LAK": -0.068}, {"member": "3.12% of the B sites (2.7×10²¹ cm⁻³)", "note": "It lowers its site's symmetry to the point group 3m. In HSE06, r²SCAN, TASK and LAK it has a moment. In HSE06, TASK and LAK a band edge isn't well defined. In r²SCAN other states lie between the host's edges, so the cell's own gap is narrower.", "r²SCAN": -0.034}, {"member": "6.25% of the B sites (5.3×10²¹ cm⁻³)", "note": "It lowers its site's symmetry to the point group 3m. In HSE06, r²SCAN, TASK and LAK it has a moment. In HSE06, r²SCAN, TASK and LAK a band edge isn't well defined."}]}, {"quantity": "the change in the gap once the lattice is free, in eV", "methods_and_checks": ["Plane-wave PAW calculations in VASP 6.6.1 (our patched build) of ordered supercells with the undoped lattice, on r²SCAN's structures (with rVV10 in a layered host), with no spin–orbit coupling. Our own script unfolds their bands onto the host's. None of these functionals has the carriers' dynamical screening, which narrows a real doped crystal's gap, and only the hybrid has part of their exchange. The gap's narrowing by carriers missed our check: for Si in β-Ga₂O₃ and Zn in GaAs, HSE06 gave only about 12% of that inferred from measurements, and the meta-GGAs about 5%. For 11 isovalent dopants in tetrahedral hosts and In₂O₃, HSE06's change of gap, with the lattice free, always had the measured sign, and a median error of 0.02 eV, or 18% (15 to 34% in the meta-GGAs). It missed our check on the differences between one host's dopants. The array's shape matters. For 147 dopants in two shapes of cell, scaled to one concentration, r²SCAN's change of gap differed by a median of 0.012 eV (28% of it), and for one in ten by over 0.04 eV, or more than its own size. The edges are the host's own, at Γ and at X, and each is the mean of any states that the dopant splits, at one k-point of the cell. Its own states, a split-off one or another valley may lie further into the gap. To that is added the undoped host's change of gap, in r²SCAN, under the strain that would free the doped cell."], "members": [{"member": "1.56% of the B sites (1.3×10²¹ cm⁻³)", "note": "It lowers its site's symmetry to the point group 3m. In HSE06, r²SCAN, TASK and LAK it has a moment. In HSE06, r²SCAN, TASK and LAK other states lie between the host's edges, so the cell's own gap is narrower.", "HSE06": -0.052, "r²SCAN": -0.049, "TASK": -0.057, "LAK": -0.07}, {"member": "3.12% of the B sites (2.7×10²¹ cm⁻³)", "note": "It lowers its site's symmetry to the point group 3m. In HSE06, r²SCAN, TASK and LAK it has a moment. In HSE06, TASK and LAK a band edge isn't well defined. In r²SCAN other states lie between the host's edges, so the cell's own gap is narrower.", "r²SCAN": -0.038}, {"member": "6.25% of the B sites (5.3×10²¹ cm⁻³)", "note": "It lowers its site's symmetry to the point group 3m. In HSE06, r²SCAN, TASK and LAK it has a moment. In HSE06, r²SCAN, TASK and LAK a band edge isn't well defined."}]}, {"quantity": "the lattice's mean linear strain over the dopants' density, in Å³", "methods_and_checks": ["r²SCAN in VASP 6.6.1 (our patched build): the stress of an ordered supercell, relaxed at the undoped lattice, over the host's stiffness. Against measured lattices, for 17 dopants in Si, Ge, diamond, GaAs, GaSb and two oxides, the median error in the strain over the dopants' density was 0.25 Å³, or 9%, with every sign right, which passed our check. In those oxides, Nb's in SrTiO₃ was 1% too large, and Sn's in In₂O₃ 37% too small. It has no layered host."], "members": [{"member": "1.56% of the B sites (1.3×10²¹ cm⁻³)", "note": "It lowers its site's symmetry to the point group 3m. In HSE06, r²SCAN, TASK and LAK it has a moment. In HSE06, r²SCAN, TASK and LAK other states lie between the host's edges, so the cell's own gap is narrower.", "r²SCAN": 0.41}, {"member": "3.12% of the B sites (2.7×10²¹ cm⁻³)", "note": "It lowers its site's symmetry to the point group 3m. In HSE06, r²SCAN, TASK and LAK it has a moment. In HSE06, TASK and LAK a band edge isn't well defined. In r²SCAN other states lie between the host's edges, so the cell's own gap is narrower.", "r²SCAN": 0.42}, {"member": "6.25% of the B sites (5.3×10²¹ cm⁻³)", "note": "It lowers its site's symmetry to the point group 3m. In HSE06, r²SCAN, TASK and LAK it has a moment. In HSE06, r²SCAN, TASK and LAK a band edge isn't well defined.", "r²SCAN": 0.37}]}]}